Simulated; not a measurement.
{"formula": "NbPt2", "space_group": "Immm", "property": "electric field gradients and quadrupole couplings", "method": {"name": "r²SCAN", "program": "dft", "known_error": "In our tests on 74 crystals, 83 quadrupole couplings of various elements lay typically 10% from the measured ones, and within 25% four times in five, though small ones can be far off."}, "notes": ["The gradients are for atoms at rest. Vzz is the tensor's principal value of largest size. A coupling is the size of eQVzz/h, for the isotope's tabulated quadrupole moment Q (Stone, IAEA, INDC(NDS)-0833, 2021).", "Spin–orbit coupling is left out, which can move the gradients at and beside Pt. In our tests it moved some heavy elements' by next to nothing, and Bi's in Bi₂Se₃ by over half."], "caution": "Some of these results are doubtful; see the notes after them.", "values": {"sites": {"Nb": {"Vzz_1e21_V_per_m2": 3.27, "asymmetry": 0.83, "Vzz_axis": "along a (towards a neighbouring Nb)", "isotope": "93Nb", "quadrupole_coupling_size_MHz": 25.3, "highest_NQR_line_MHz": 3.97}, "Pt": {"Vzz_1e21_V_per_m2": null}}}, "structure": {"cell": {"a": 2.808, "b": 3.969, "c": 8.519}, "sites": [["Nb", "2a", 0, 0, 0], ["Pt", "4i", 0, 0, 0.3356]], "relaxed_in": "r²SCAN", "starting_structure": "a measured one from the Crystallography Open Database"}, "ground_state": {"method": "r²SCAN", "program": "dft", "energy_above_hull_meV_per_atom": 0, "magnetic_order": "none"}, "notes_on_the_results": {"notes": ["In 10²¹ V/m², Vzz comes out as +8.16 (asymmetry 0.64) at Pt. That isn't given as a value, since it's what is left of large parts that cancel, on which our codes have disagreed.", "By Löwdin's projections, Nb's d orbitals hold 4.23 electrons, and dxy + dx²−y² − (dxz + dyz)/2 − dz² is −0.16, with z along the axis of Vzz. These counts move charge from anions to cations, so they compare only between sites with like neighbours, and to about 0.03 electron. A positive imbalance makes Vzz more positive, but uneven p orbitals, which aren't counted, often outweigh it.", "Where the asymmetry is near 1, Vzz's sign and axis say little.", "The remaining notes are on the crystal's structure and ground state.", "Learned potentials relaxed some other structures of this formula and put them higher, and DFT didn't calculate them, so one may still be lower."]}, "run_times": {"this_property": ["r²SCAN single point with electric field gradients (3 atoms, 21,952 k-points): 13 s on 16 vCPUs (AMD EPYC).", "r²SCAN single point with electric field gradients (3 atoms, 8,232 k-points): 16 s on 4 vCPUs (AMD EPYC).", "r²SCAN single point (3 atoms, 4,608 k-points): 13 s on 4 vCPUs (AMD EPYC).", "Together these used 5.4 vCPU-minutes."]}}